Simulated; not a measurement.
{"formula": "K2Cu4Am4S9", "space_group": "C2/m", "property": "magnetic ground state among collinear orders", "method": {"name": "r²SCAN", "program": "dft", "known_error": "On compounds of Ce, Yb and the actinides in our tests, it told rightly whether a magnet has a net moment or is an antiferromagnet in 29 of 41, and gave moments to 30 of 43 that have no magnetic order."}, "notes": ["The moments are spins alone, and a site's is that within a sphere whose radius is about 0.4 of its atom's shortest bond.", "A label such as Cu1 counts that element's sites, in the structure's order.", "The values with spin–orbit coupling rest on a further run, with no atom moved and the spins started along c. All the others leave it out.", "The polarisation is averaged over about 0.1 eV.", "Nearly all the compounds of Am from which the hull is built are copies of like elements' compounds, so a missing competing phase is likelier than usual.", "A partly filled 5f shell has several states in r²SCAN, and a calculation can end in one that is up to 0.1 eV per atom above the lowest, with another gap and another ranking of the magnetic orders. In our tests against measurement, r²SCAN bound trivalent americium too weakly, by about 0.8 eV for each Am atom, and tetravalent by 0.4. So it can make americium divalent where it really isn't.", "The moments on americium are the spins alone, without the orbital moment. In trivalent americium, the usual kind, the orbital moment cancels the spin, so americium may really have no moment.", "The fillings of the 5f orbitals in these states weren't compared, so some of the difference between them may not be a coupling of the spins.", "r²SCAN can give a metal moments that are too large, or that the real one lacks, and can choose the wrong order."], "caution": "Some of these results are doubtful; see the notes after them.", "structure": {"cell": {"a": 13.894, "b": 4.001, "c": 16.136, "beta": 110.41}, "sites": [["K", "4i", 0.0243, 0, 0.7734], ["Cu", "4i", 0.2492, 0, 0.2281], ["Cu", "4i", 0.4339, 0, 0.5406], ["Am", "4i", 0.235, 0, 0.6045], ["Am", "4i", 0.3456, 0, 0.9498], ["S", "2a", 0, 0, 0], ["S", "4i", 0.133, 0, 0.4254], ["S", "4i", 0.3029, 0, 0.1072], ["S", "4i", 0.3417, 0, 0.779], ["S", "4i", 0.391, 0, 0.3752]], "relaxed_in": "r²SCAN", "starting_structure": "a guess, made by putting other elements into another crystal's structure, with its cell estimated from like compounds, by learned potentials and a fit to DFT's volumes"}, "values": {"magnetic_order": "ferromagnetic", "kind_of_order_is_decided_in_this_method": true, "net_moment_μB_per_formula_unit": 24.0, "magnetisation_T": 0.67, "site_moments_μB": {"Cu1": -0.1, "Cu2": -0.09, "Am1": 5.84, "Am2": 5.94, "S1": -0.13, "S2": -0.1, "S3": -0.1, "S4": -0.1, "S5": -0.1}, "spin_polarisation_at_fermi_level_percent": 100, "whole_band_gap_of_the_insulating_spin_eV": 2.32, "with_spin_orbit": {"sizes_of_spin_moments_μB": {"Am": {"from": 5.62, "to": 5.72}}, "net_spin_moment_μB_per_formula_unit": 23.39}, "without_it_on_the_same_k_points": {"sizes_of_spin_moments_μB": {"Am": 5.89}, "net_spin_moment_μB_per_formula_unit": 24.0}, "list_of_orders": [{"order": "parallel spins", "energy_meV_per_magnetic_atom": 0}, {"order": "spins opposed in all of the Am2–Am2 pairs at 4.02 Å, none of the Am1–Am1 pairs at 4.06 Å, none of the Am2–Am2 pairs at 4.09 Å, none of the Am1–Am2 pairs at 5.24 Å and all of the Am2–Am2 pairs at 5.67 Å", "energy_meV_per_magnetic_atom": 31}, {"order": "spins opposed in none of the Am2–Am2 pairs at 4.02 Å, all of the Am1–Am1 pairs at 4.06 Å, none of the Am2–Am2 pairs at 4.09 Å, none of the Am1–Am2 pairs at 5.24 Å and none of the Am2–Am2 pairs at 5.67 Å", "energy_meV_per_magnetic_atom": 34}, {"order": "spins opposed in all of the Am2–Am2 pairs at 4.02 Å, none of the Am1–Am1 pairs at 4.06 Å, none of the Am2–Am2 pairs at 4.09 Å, all of the Am1–Am2 pairs at 5.24 Å and all of the Am2–Am2 pairs at 5.67 Å", "energy_meV_per_magnetic_atom": 71}]}, "ground_state": {"method": "r²SCAN", "program": "dft", "energy_above_hull_meV_per_atom": 8}, "notes_on_the_results": {"notes": ["By their coarse meshes of k-points, the list's energies can be several meV off.", "The pairs that S bridges at over 140° are Am–S–Am at 5.24 Å (150°) and 5.67 Å (180°).", "This is the lowest state found from 26 collinear starts. The list's distances and energies, per Am, are from rougher runs with fewer k-points, on the structure relaxed from parallel spins. With the two compared states relaxed and with the full k-points, the best other state lies 29 meV per Am higher. The list leaves out further states, from +37 up.", "It is a half-metal, with its gap in the minority spin. r²SCAN puts the filled 5f levels of americium too high and the empty ones too low, which can close a gap, and then makes its magnetic order and spin polarisation unreliable.", "Spin–orbit coupling takes the ground state's density of states at the Fermi level from 0.46 to 0.69 per eV per atom. So large a change may come from a sharp peak, and is then unreliable."]}}